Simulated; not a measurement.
{"formula": "HfRuGe", "space_group": "P-62m", "property": "surface energy and work function", "of": {"face": "(1 1 -2 1)", "terminations": ["2 Ge, with 2 Hf at 0.21 Å beneath it as cut", "RuGe, with Hf at 0.44 Å beneath it as cut"]}, "method": {"name": "r²SCAN on a slab", "program": "dft", "known_error": "In our r²SCAN tests, work functions were 0.2 eV too low on average and up to 0.7 (37 faces of 16 crystals), and five elements' mean surface energies within 21% of measurement; compounds' are untested."}, "notes": ["The surface stress is rough: in our test on one face of a metal, it went from 0.8 to 1.9 N/m with the mesh and the thickness.", "The cut breaks 15.4 Hf–Ru (2.95 to 3.06 Å), 12.0 Hf–Ge (2.75 to 2.78 Å), 8.6 Ru–Ge (2.49 to 2.58 Å), 6.9 Hf–Hf (3.50 Å) and 3.4 Ru–Ru (2.86 Å) bonds per nm², for the two new faces together.", "The slab's two sides differ, so its energy and stress are their means, and any pair of numbers is in the order of the terminations.", "The slab is bare and stoichiometric. A learned potential (PET-OMat) chose its cut and starting positions, from which r²SCAN relaxed it, with its middle held. A reconstruction may have been missed, and no other thickness was tried.", "The values leave out spin–orbit coupling.", "The remaining notes are on the crystal's structure and ground state.", "A real form can lie above another if it is made at high pressure or temperature. DFT can also misrank two forms, as r²SCAN puts rutile above anatase, and hcp Co above bcc."], "structure": {"cell": {"a": 6.712, "c": 3.735}, "sites": [["Hf", "3f", 0.4143, 0, 0], ["Ru", "3g", 0.7539, 0, 0.5], ["Ge", "1a", 0, 0, 0], ["Ge", "2d", "1/3", "2/3", 0.5]], "relaxed_in": "r²SCAN", "starting_structure": "a calculated one from the Materials Project", "slab": {"atoms": 45, "thickness_A": 12.5, "surface_cell": {"a": 7.68, "b": 7.68, "gamma": 98.4}}}, "values": {"mean_surface_energy_J_per_m2": 1.82, "work_function_eV": [4.31, 4.54], "mean_tensile_surface_stress_averaged_over_directions_N_per_m": 1.7, "outer_atoms_move_out_from_slab_middle_A": [{"Ge": 0.05}, {"Ge": 0.1, "Ru": -0.37}]}, "ground_state": {"method": "r²SCAN", "program": "dft", "energy_above_hull_meV_per_atom": 20, "magnetic_order": "none"}, "notes_on_the_results": {"notes": ["The remaining notes are on the crystal's structure and ground state.", "The crystal lies 20 meV per atom above another structure of this formula, one built by analogy with a form of ZrRuGe, in space group Ima2."]}, "run_times": {"this_property": ["The learned potential PET-OMat, first guess at the structure, which DFT may not use (9 atoms): 9 s on 4 vCPUs (Intel Xeon).", "The learned potential PET-OMat, screening and relaxations of candidate slabs, 3 runs (at most 112 atoms): from 42 s (1 face) to 8.6 min (11 faces) on 16 vCPUs, summing to 11 min.", "r²SCAN relaxation in a fixed cell, 3 runs (cell with vacuum): from 45 s (27 atoms, 36 k-points, 5 steps) to 1.9 min (27 atoms, 60 k-points, 6 steps) on 16 vCPUs, summing to 4.0 min.", "r²SCAN single point, 3 runs (cell with vacuum): from 23 s (27 atoms, 81 k-points) to 1.7 min (27 atoms, 135 k-points) on 16 vCPUs, summing to 3.5 min.", "r²SCAN single point, 3 runs (9 atoms): from 86 s (1,458 k-points) to 4.6 min (1,620 k-points) on 4 vCPUs (Intel Xeon), summing to 11 min.", "Together these used 5.5 vCPU-hours.", "These runs were for 3 cuts of its faces together."]}}